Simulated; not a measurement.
{"formula": "SrLaRu2Si2", "space_group": "P4mm", "property": "relaxed structure and formation energy", "method": {"name": "r²SCAN", "program": "dft", "known_error": "On alloys and other crystals with few anions or none in our tests, it missed measured formation enthalpies by 0.05 eV per atom and volumes by 1.5% on average. Its competing phases and elements may have used any of our builds. Put on one zero, their energies agreed within 0.13 meV per atom in nine of ten, but about one magnetic run in fifty ended in another state."}, "notes": ["A learned potential took the relaxation's first steps, and DFT finished it. No distortion of lower symmetry was looked for, except any that an order of spins or orbitals brings, so the crystal may be unstable against one.", "The hull is built from a list of measured and predicted phases of these elements, in the same method. Most of those were relaxed by a learned potential and then loosely by DFT, which in a few left the potential's cell as it was.", "In our tests the cohesive energies of 22 transition metals missed by 0.4 eV per atom on average, and a compound carries its elements' errors in proportion.", "The states at the Fermi level are averaged over about 0.1 eV.", "A label such as Si1 counts that element's sites, in the structure's order.", "Our list of phases has no other structure of this formula, so none was compared."], "structure": {"cell": {"a": 4.264, "c": 7.435}, "sites": [["Sr", "1a", 0, 0, 0], ["La", "1b", 0.5, 0.5, 0.3805], ["Ru", "2c", 0.5, 0, 0.6746], ["Si", "1a", 0, 0, 0.5237], ["Si", "1b", 0.5, 0.5, 0.8266]], "relaxed_in": "r²SCAN", "before_relaxation": {"source": "a calculated one from the Open Quantum Materials Database", "space_group": "P4mm", "cell": {"a": 4.283, "c": 7.288}, "sites": [["Sr", "1a", 0, 0, 0], ["La", "1b", 0.5, 0.5, 0.3672], ["Ru", "2c", 0.5, 0, 0.6678], ["Si", "1a", 0, 0, 0.5101], ["Si", "1b", 0.5, 0.5, 0.8259]]}}, "values": {"formation_energy_eV_per_atom": -0.732, "energy_above_hull_meV_per_atom": 54, "cohesive_energy_eV_per_atom": 5.34, "band_gap_eV": 0.0, "states_at_fermi_level_per_eV_per_atom": 0.6, "unenhanced_sommerfeld_coefficient_mJ_per_K2_per_mol_of_atoms": 1.41, "density_g_per_cm3": 5.96, "volume_Å3_per_atom": 22.53, "magnetic_order": "none", "dimensions_of_bonding": 3, "is_polar": true, "nearest_neighbours_Å": {"Ru–Si": 2.41, "La–Ru": 3.05, "Sr–Ru": 3.22}, "neighbours": {"Sr": "4 Ru at 3.22 Å, 6 Si (4 at 3.28, 1 at 3.54 and 1 at 3.89 Å) and 4 La at 4.13 Å", "La": "4 Ru at 3.05 Å, 5 Si (4 at 3.20 and 1 at 3.32 Å) and 4 Sr at 4.13 Å [1 more Si at 4.12 Å]", "Ru": "4 Si at 2.41 Å, 4 Ru at 3.01 Å, 2 La at 3.05 Å and 2 Sr at 3.22 Å", "Si1": "4 Ru at 2.41 Å, 4 La at 3.20 Å, 2 Sr at 3.54 and 3.89 Å and 4 Si at 3.76 Å", "Si2": "4 Ru at 2.41 Å, 4 Sr at 3.28 Å and 1 La at 3.32 Å"}, "lowest_mixture_of_other_formulas": [{"formula": "LaRu2Si2", "space_group": "I4/mmm", "share_of_atoms": 0.833, "formation_energy_eV_per_atom": -0.944, "structure_is_from": "the Materials Project"}, {"formula": "Sr", "share_of_atoms": 0.167}], "energy_above_that_mixture_meV_per_atom": 54}, "notes_on_the_results": {"notes": ["The formation energy is relative to fcc Sr (ferromagnetic in r²SCAN, unlike the real metal; the moments lower that metal by about 8 meV per Sr atom), double hcp La, hcp Ru and diamond Si.", "No lower state came from starting with parallel spins. The first, coarse run had moments, which died in the relaxation."]}, "run_times": {"relaxation_and_ground_state": ["The learned potential PET-MAD, first guess at the structure, which DFT may not use (6 atoms): 14 s on 4 vCPUs (AMD EPYC).", "r²SCAN single point, 5 runs (6 atoms): from 9 s (384 k-points, light settings) to 24 s (384 k-points, spin-polarised, light settings) on 4 vCPUs (AMD EPYC), summing to 82 s.", "r²SCAN relaxation (6 atoms, 294 k-points, spin-polarised, 5 steps): 16 s on 16 vCPUs (AMD EPYC).", "r²SCAN single point with band energies (6 atoms, 384 k-points, bands at 165 k-points): 17 s on 4 vCPUs (AMD EPYC).", "Together these used 12 vCPU-minutes."]}}